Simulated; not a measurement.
{"formula": "Sr2YPd4Sb3", "space_group": "P-4m2", "property": "Mössbauer parameters", "of": {"nucleus": "121Sb"}, "method": {"name": "r²SCAN", "program": "dft", "known_error": "In our tests its isomer shifts missed 16 measured ones by 0.5 mm/s on average, and its quadrupole couplings missed 83 measured ones of various elements, three of them Sb's, by 10% in the median."}, "notes": ["The parameters are for atoms at rest. Velocities are for the γ ray of 37.13 keV. The coupling is eQVzz, for the ground level's tabulated quadrupole moment Q of −543 mb (Stone, IAEA, INDC(NDS)-0833, 2021). A site's number counts its element's sites in the structure's order.", "The isomer shift is against InSb, from the density at the nucleus by a straight line that is fitted to the measured shifts of 16 sites. In our tests that line put InSb itself at +0.47 mm/s, and not at zero. How well it ranks similar crystals hasn't been tested.", "Spin–orbit coupling is left out, which can move the gradients at and beside Sb. In our tests it moved some heavy elements' by next to nothing, and Bi's in Bi₂Se₃ by over half."], "values": {"sites": {"Sb1": {"isomer_shift_mm_per_s": 1.62, "quadrupole_coupling_mm_per_s": -5.73, "Vzz_1e21_V_per_m2": 13.1, "asymmetry": 0, "Vzz_axis": "along c"}, "Sb2": {"isomer_shift_mm_per_s": 1.51, "quadrupole_coupling_mm_per_s": 0.87, "Vzz_1e21_V_per_m2": -1.98, "asymmetry": 0.18, "Vzz_axis": "at right angles to c"}}, "mean_isomer_shift_mm_per_s": 1.55}, "structure": {"cell": {"a": 4.565, "c": 11.488}, "sites": [["Sr", "2g", 0, 0.5, 0.2768], ["Y", "1a", 0, 0, 0], ["Pd", "1c", 0.5, 0.5, 0.5], ["Pd", "1d", 0, 0, 0.5], ["Pd", "2g", 0, 0.5, 0.8553], ["Sb", "1b", 0.5, 0.5, 0], ["Sb", "2g", 0, 0.5, 0.6255]], "relaxed_in": "r²SCAN", "starting_structure": "a calculated one from the Alexandria database"}, "ground_state": {"method": "r²SCAN", "program": "dft", "energy_above_hull_meV_per_atom": 92, "magnetic_order": "none"}, "notes_on_the_results": {"notes": ["By Löwdin's projections, Sb1's valence shell holds 1.51 s and 3.79 p electrons, of which the p orbital along the axis of Vzz holds 1.20 electrons, and the two across it 1.29 each on average; Sb2's valence shell holds 1.49 s and 3.60 p electrons, of which the p orbital along the axis of Vzz holds 1.22 electrons, and the two across it 1.19 each on average. These counts move charge from anions to cations, so they compare only between sites with like neighbours, and to about 0.03 electron. In our tests an imbalance of under 0.2 electron followed the gradient poorly. In a few test crystals an s electron was worth about −19 mm/s of shift, and a p electron +1."]}, "run_times": {"this_property": ["r²SCAN single point with electric field gradients (10 atoms, 1,620 k-points): 21 s on 16 vCPUs (AMD EPYC).", "r²SCAN single point with electric field gradients (10 atoms, 768 k-points): 68 s on 4 vCPUs (Intel Xeon).", "r²SCAN single point (10 atoms, 384 k-points): 67 s on 4 vCPUs (Intel Xeon).", "Together these used 15 vCPU-minutes."]}}